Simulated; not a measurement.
{"formula": "C9H12ClN3O4", "space_group": "P-1", "property": "spin–orbit splittings at the band edges", "method": {"name": "r²SCAN with spin–orbit coupling", "program": "dft", "known_error": "In our tests on 11 semiconductors with no atom heavier than tellurium, r²SCAN's split-off energies were typically 5% under the measured ones (in Carrier and Wei, arXiv:cond-mat/0403409), while its gaps are usually too narrow, and its spin splittings have had only one test against measurement (Sakano et al., arXiv:1205.3005)."}, "notes": ["The bands, and so the gap, were made self-consistent with spin–orbit coupling, with no atom moved.", "The crystal has an inversion, which with time reversal keeps every level twofold, so no band's spins are split.", "Coordinates of k are in the reciprocal axes of the conventional cell.", "The remaining notes are on the crystal's structure and ground state.", "In a crystal of molecules, the gap in r²SCAN+rVV10 was typically 35 to 45% narrower than by G₀W₀ in our tests."], "structure": {"cell": {"a": 5.803, "b": 7.883, "c": 11.76, "alpha": 105.04, "beta": 93.02, "gamma": 90.27}, "sites": [["C", "2i", 0.0343, 0.2856, 0.3786], ["C", "2i", 0.0374, 0.2543, 0.6123], ["C", "2i", 0.0552, 0.2373, 0.7353], ["C", "2i", 0.094, 0.9063, 0.1201], ["C", "2i", 0.1451, 0.7998, 0.5824], ["C", "2i", 0.1454, 0.8153, 0.4675], ["C", "2i", 0.2177, 0.3525, 0.4555], ["C", "2i", 0.2229, 0.3378, 0.5722], ["C", "2i", 0.2945, 0.8421, 0.0434], ["H", "2i", 0.0309, 0.2981, 0.2891], ["H", "2i", 0.07, 0.1436, 0.9265], ["H", "2i", 0.0971, 0.0499, 0.1403], ["H", "2i", 0.1123, 0.6325, 0.9265], ["H", "2i", 0.2449, 0.9084, 0.2862], ["H", "2i", 0.2625, 0.5716, 0.0338], ["H", "2i", 0.2901, 0.8834, 0.4442], ["H", "2i", 0.3062, 0.9173, 0.9782], ["H", "2i", 0.3591, 0.4186, 0.4269], ["H", "2i", 0.4042, 0.6197, 0.9244], ["H", "2i", 0.3786, 0.3814, 0.7208], ["H", "2i", 0.4575, 0.857, 0.0958], ["O", "2i", 0.2251, 0.3036, 0.8027], ["O", "2i", 0.3342, 0.8621, 0.7659], ["O", "2i", 0.4053, 0.4041, 0.642], ["O", "2i", 0.472, 0.9737, 0.6329], ["N", "2i", 0.1087, 0.8556, 0.2304], ["N", "2i", 0.2661, 0.6545, 0.9776], ["N", "2i", 0.3281, 0.8821, 0.6656], ["Cl", "2i", 0.2488, 0.3887, 0.1343]], "relaxed_in": "r²SCAN+rVV10", "starting_structure": "a measured one from the Crystallography Open Database"}, "values": {"r²SCAN_gap_without_the_coupling_eV": 2.44, "r²SCAN_gap_with_the_coupling_eV": 2.44, "valence_top_at": "near k = (0, 0.25, −0.17)", "conduction_bottom_at": "near k = (0.5, 0.5, −0.33)", "valence_spin_splitting_meV": 0, "valence_spin_splitting_coefficient_α_eV_Å": 0, "conduction_spin_splitting_meV": 0, "conduction_spin_splitting_coefficient_α_eV_Å": 0}, "ground_state": {"method": "r²SCAN+rVV10", "program": "dft", "energy_above_hull_meV_per_atom": 275, "magnetic_order": "none"}, "notes_on_the_results": {"notes": ["Without the coupling, neither edge is a threefold level that lies clear of the other bands, so no split-off energy is given."]}, "run_times": {"this_property": ["r²SCAN single point, 2 runs (58 atoms): 15 s (24 k-points) and 23 s (90 k-points) on 16 vCPUs (Intel Xeon).", "r²SCAN single point with band energies, 3 runs (58 atoms, 24 k-points): from 11 s (bands at 30 k-points) to 52 s (bands at 104 k-points) on 16 vCPUs, summing to 87 s.", "r²SCAN+SOC single point with band energies (58 atoms, 24 k-points, with a search for the band edges over many further k-points): 24 s on 16 vCPUs (AMD EPYC).", "Together these used 40 vCPU-minutes."]}}